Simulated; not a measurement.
{"formula": "ZrTi2Au", "space_group": "Ama2", "property": "magnetic ground state among collinear orders", "method": {"name": "r²SCAN", "program": "dft", "known_error": "On metals with no moment on V to Ni or in an f shell in our tests, it told rightly whether a magnet has a net moment or is an antiferromagnet in 4 of 7, gave moments to 7 of 18 that have no magnetic order, and made weak magnets' moments several times too large. Its competing phases and elements may have used any of our builds. Put on one zero, their energies agreed within 0.13 meV per atom in nine of ten, but about one magnetic run in fifty ended in another state."}, "notes": ["The moments are spins alone, and a site's is that within a sphere whose radius is about 0.4 of its atom's shortest bond.", "A label such as Ti1 counts that element's sites, in the structure's order.", "The values with spin–orbit coupling rest on a further run, with no atom moved and the spins started along c. All the others leave it out."], "caution": "Some of these results are doubtful; see the notes after them.", "structure": {"cell": {"a": 5.285, "b": 7.41, "c": 7.379}, "sites": [["Zr", "4b", 0.25, 0.1309, 0], ["Ti", "4a", 0, 0, 0.3826], ["Ti", "4b", 0.25, 0.3793, 0.2473], ["Au", "4b", 0.25, 0.2494, 0.6248]], "relaxed_in": "r²SCAN", "starting_structure": "a calculated one from the Open Quantum Materials Database"}, "values": {"magnetic_order": "antiferromagnetic", "kind_of_order_is_decided_in_this_method": true, "net_moment_μB_per_formula_unit": 0.0, "site_moments_μB": {"Ti1": [0.52, -0.52], "Ti2": [0.36, -0.36]}, "with_spin_orbit": {"sizes_of_spin_moments_μB": {"Ti": {"from": 0.34, "to": 0.51}}}, "without_it_on_the_same_k_points": {"sizes_of_spin_moments_μB": {"Ti": {"from": 0.34, "to": 0.52}}}, "list_of_orders": [{"order": "the ground state's order (spins opposed in all of the Ti1–Ti2 pairs at 3.12 Å and none at 3.26 Å)", "energy_meV_per_magnetic_atom": -7.2}, {"order": "spins opposed in none of the Ti1–Ti2 pairs at 3.12 Å and all at 3.26 Å", "energy_meV_per_magnetic_atom": -6.1}, {"order": "parallel spins (0.4 μB on only half of the Ti)", "energy_meV_per_magnetic_atom": -1.3}, {"order": "no moments", "energy_meV_per_magnetic_atom": 0}]}, "ground_state": {"method": "r²SCAN", "program": "dft", "energy_above_hull_meV_per_atom": 32}, "notes_on_the_results": {"notes": ["By their coarse meshes of k-points, the list's energies can be several meV off.", "Spins are parallel out to 2.64 Å, and opposed in all of the Ti1–Ti2 pairs at 3.13 Å and in none of the Ti2–Ti2 pairs at 3.19 Å. The spins form (001) layers 1.0 to 2.7 Å apart, two up and two down. DFT often gives a metal weak moments that the real one lacks, so this one's may not be real.", "This is the lowest state found from nine collinear starts. The list's distances and energies, per Ti, are from rougher runs with fewer k-points, on the structure relaxed from parallel spins. With the two compared states relaxed and with the full k-points, this state lies 6.1 meV per Ti below parallel spins."]}}